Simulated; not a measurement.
{"formula": "ScSiTe3", "space_group": "P-31m", "property": "band gap under pressure", "method": {"name": "r²SCAN+rVV10, from cells of slightly less and more volume with the shape and atoms relaxed, at 0 K", "program": "dft", "known_error": "In our tests of r²SCAN on nine mostly stiff crystals without moments, the gap's dE/d ln V was on average 1.0 eV from the measured one and its dE/dP 7 meV per GPa, though a soft crystal's error per GPa can be many times that."}, "notes": ["Its molecules, chains or layers are only weakly bound to one another, so the modulus, and any slope per GPa, is rough.", "The slopes leave out spin–orbit coupling, which can change them.", "The remaining notes are on the crystal's structure and ground state.", "Without spin–orbit coupling, a narrow gap in r²SCAN+rVV10 of a compound of Sb, Te, Hg or Tl can be too wide as well as too narrow.", "With spin–orbit coupling a gap in r²SCAN+rVV10 is usually too narrow, so it needn't be nearer the real one than the gap without."], "structure": {"cell": {"a": 7.023, "c": 7.161}, "sites": [["Sc", "2c", "1/3", "2/3", 0], ["Si", "2e", 0, 0, 0.1596], ["Te", "6k", 0.3433, 0, 0.2591]], "relaxed_in": "r²SCAN+rVV10", "starting_structure": "a guess, made by putting other elements into another crystal's structure, and relaxing or resizing it with learned potentials"}, "values": {"gap_slope_with_pressure_meV_per_GPa": -82.0, "gap_slope_with_log_volume_eV": 1.86, "least_direct_gap_slope_with_log_volume_eV": 1.15, "hydrostatic_bulk_modulus_GPa": 22.7}, "ground_state": {"method": "r²SCAN+rVV10", "program": "dft", "energy_above_hull_meV_per_atom": 0, "band_gap_eV": 0.82, "band_gap_with_spin_orbit_eV": 0.58, "magnetic_order": "none"}, "notes_on_the_results": {"notes": ["With 2% less and more volume (steps of 0.02 in ln V), and the shape and atoms relaxed, the pressure changes by +0.49 and −0.41 GPa, which is a bulk modulus of 22.7 GPa. Each 1% of volume changes a by 0.15% and c by 0.70%.", "The r²SCAN+rVV10 gap changes by −38 meV when squeezed and by +36 meV when stretched, so dE/d ln V is 1.86 eV and dE/dP is −82.0 meV per GPa.", "The least direct gap changes by −23 meV when squeezed and by +23 meV when stretched, so its dE/d ln V is 1.15 eV and its dE/dP is −50.7 meV per GPa."]}, "run_times": {"this_property": ["r²SCAN+rVV10 relaxation in a fixed cell, 5 runs (10 atoms, 150 k-points): from 9 s (1 step) to 42 s (5 steps) on 16 vCPUs, summing to 2.1 min.", "r²SCAN+rVV10 single point with band energies, 3 runs (10 atoms, bands at 16 k-points): from 10 s (96 k-points) to 18 s (81 k-points) on 4 vCPUs, summing to 38 s.", "Together these used 36 vCPU-minutes."]}}